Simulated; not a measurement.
{"formula": "RbTi2(PO4)3", "space_group": "R-3c", "property": "phonon spectrum", "method": {"name": "harmonic phonons by finite displacements in r²SCAN", "program": "The DFT code for the forces and phonopy 4.13 for the interpolation, with our own scripts for the force constants and sums", "known_error": "In our tests of r²SCAN on insulators without moments, the highest optical frequency at Γ, without any longitudinal shift, was typically 1.3% from the measured one (91 crystals) and the entropy at 298 K 1.2% (62), with nine in ten within about 6 and 4%, but one soft polar mode was 30% too low."}, "notes": ["The force constants are from frozen waves at 4 distinct wavevectors, on a superlattice that is at least 16 Å across.", "The LO–TO splitting is from Born charges and ε∞ found by perturbation theory with r²SCAN.", "The sums over the modes are given whether or not the crystal survives to each temperature, and leave out anharmonicity and thermal expansion.", "An instability between the calculated wavevectors could be missed, as could a weak one to a uniform strain.", "The Debye temperature is that of a Debye spectrum with the same mean frequency, and can lie far from the usual one, which rests on the sound waves.", "The dispersion's lines are in the reciprocal axes of the conventional cell, and run from Γ up to the wave that doubles the primitive cell. A point with * is interpolated, which is least sure for the lowest branches, and can make a real mode imaginary. At ζ = 0 the longitudinal modes have their shift for that direction. Only the lowest and the highest modes are listed, and … stands for the rest.", "Wavevectors q are in the reciprocal axes of the conventional cell.", "The remaining notes are on the crystal's structure and ground state.", "In a wide-gap oxide of Ti, V, Nb, Ta, Mo or W, the gap in r²SCAN is typically 0 to 15% below the measured edge of absorption, by our tests."], "values": {"has_imaginary_modes": false, "highest_frequency_cm-1": 1222, "optical_frequencies_at_gamma_cm-1": [46, 54, 54, 65, 65, 94, 94, 123, 139, 139, 140, 145, 145, 145, 165, 177, 177, 179, 179, 184, 185, 196, 196, 196, 203, 203, 206, 211, 241, 241, 263, 263, 284, 284, 285, 285, 290, 290, 298, 299, 301, 301, 319, 319, 323, 329, 329, 337, 337, 344, 368, 368, 378, 409, 409, 426, 431, 431, 449, 451, 451, 453, 491, 536, 536, 539, 539, 558, 558, 558, 559, 563, 587, 587, 587, 626, 633, 633, 644, 644, 660, 971, 971, 976, 976, 981, 981, 983, 984, 984, 1000, 1006, 1010, 1010, 1015, 1015, 1050, 1050, 1052, 1052, 1059, 1083, 1197, 1198, 1222], "frequencies_at_zone_boundary_cm-1": {"q = (1/2, 0, 1/2)": [39, 39, 54, 54, 72, 72, 101, 101, 103, 103, 114, 114, 123, 123, 145, 145, 155, 155, 158, 158, 168, 168, 188, 188, 199, 199, 211, 211, 228, 228, 232, 232, 246, 246, 255, 255, 274, 274, 278, 278, 300, 300, 304, 304, 312, 312, 333, 333, 339, 339, 345, 345, 361, 361, 387, 387, 414, 414, 435, 435, 443, 443, 451, 451, 462, 462, 547, 547, 552, 552, 556, 556, 564, 564, 575, 575, 585, 585, 636, 636, 639, 639, 652, 652, 971, 971, 979, 979, 980, 980, 980, 980, 1000, 1000, 1012, 1012, 1014, 1014, 1051, 1051, 1055, 1055, 1066, 1066, 1189, 1189, 1209, 1209], "q = (0, 1/2, 1)": [46, 47, 47, 50, 78, 86, 89, 96, 108, 108, 113, 113, 116, 118, 128, 136, 140, 146, 147, 162, 166, 172, 179, 184, 190, 192, 196, 196, 222, 230, 236, 244, 247, 265, 268, 274, 274, 284, 294, 296, 298, 299, 302, 312, 312, 318, 319, 322, 324, 348, 348, 352, 353, 361, 382, 383, 399, 401, 424, 427, 445, 445, 452, 464, 468, 470, 534, 542, 546, 548, 552, 559, 565, 567, 569, 578, 584, 584, 626, 633, 642, 651, 652, 656, 972, 975, 976, 976, 979, 983, 983, 983, 995, 996, 1010, 1013, 1013, 1014, 1046, 1051, 1056, 1063, 1063, 1065, 1179, 1200, 1206, 1210], "q = (0, 0, 3/2)": [46, 46, 46, 46, 72, 72, 111, 111, 111, 111, 126, 126, 126, 126, 132, 132, 158, 158, 158, 158, 161, 161, 187, 187, 204, 204, 218, 218, 218, 218, 229, 229, 253, 253, 253, 253, 278, 278, 278, 278, 298, 298, 304, 304, 304, 304, 315, 315, 338, 338, 338, 338, 383, 383, 383, 383, 416, 416, 441, 441, 441, 441, 451, 451, 502, 502, 550, 550, 550, 550, 562, 562, 567, 567, 567, 567, 574, 574, 640, 640, 640, 640, 645, 645, 974, 974, 974, 974, 980, 980, 980, 980, 990, 990, 1013, 1013, 1013, 1013, 1050, 1050, 1050, 1050, 1073, 1073, 1195, 1195, 1211, 1211]}, "dispersion_cm-1": {"(ζ, 0, 0)": {"ζ = 0": [0, 0, 0, 46, 54, 54, 65, 69, 94, 94, 123, 139, 139, 140, 145, 145, 145, 165, 177, 177, 179, 180, "…", 1083, 1177, 1197, 1198, 1222], "ζ = 3/4*": [42, 46, 48, 52, 71, 74, 96, 98, 111, 111, 113, 117, 126, 130, 137, 138, "…", 1075, 1181, 1200, 1207, 1212], "ζ = 3/2": [46, 47, 47, 50, 78, 86, 89, 97, 108, 108, 113, 113, 116, 118, 128, "…", 1065, 1179, 1200, 1206, 1210]}, "(ζ, ζ, 0)": {"ζ = 0": [0, 0, 0, 46, 54, 54, 65, 69, 94, 94, 123, 139, 139, 140, 145, 145, 145, 165, 177, 177, 179, 180, "…", 1083, 1177, 1197, 1198, 1222], "ζ = 1/3*": [42, 44, 49, 49, 65, 75, 90, 94, 102, 109, 111, 114, 126, 126, 133, "…", 1063, 1184, 1194, 1203, 1212], "ζ = 1/2": [46, 47, 47, 50, 78, 86, 89, 97, 108, 108, 113, 113, 116, 118, 128, "…", 1065, 1179, 1200, 1206, 1210]}, "(0, 0, ζ)": {"ζ = 0": [0, 0, 0, 46, 54, 54, 65, 65, 94, 94, 123, 139, 139, 140, 145, 145, 146, 165, 177, 177, 179, 179, 184, 185, "…", 1083, 1167, 1197, 1217, 1222], "ζ = 3/4*": [42, 42, 51, 51, 53, 71, 71, 84, 106, 106, 108, 125, 130, 130, 144, 147, 147, 158, 158, 178, 181, 181, 187, "…", 1080, 1175, 1201, 1216, 1216], "ζ = 3/2": [46, 46, 46, 46, 72, 72, 111, 111, 111, 111, 126, 126, 126, 126, 132, 132, 158, 158, 158, 158, 161, 161, 187, 187, 204, 204, 218, 218, 218, 218, 229, 229, 253, 253, 253, 253, 278, 278, 278, 278, 298, 298, 304, 304, 304, 304, "…", 1013, 1013, 1013, 1013, 1051, 1051, 1051, 1051, 1073, 1073, 1195, 1195, 1211, 1211]}}, "density_of_states": {"bin_width_cm-1": 100, "percent_of_modes": [7, 17, 14, 14, 9, 11, 6, 0, 0, 9, 10, 2, 2]}, "mean_frequency_cm-1": 482, "mean_frequency_by_element_cm-1": {"Rb": 83, "Ti": 324, "P": 642, "O": 502}, "debye_temperature_of_the_mean_frequency_K": 925, "widest_gap_cm-1": 308, "branch_groups": [{"branches": 66, "range_cm-1": [0, 507], "kinetic_energy_percent": {"O": 67, "Ti": 16}}, {"branches": 12, "range_cm-1": [532, 589], "kinetic_energy_percent": {"O": 57, "P": 35}}, {"branches": 6, "range_cm-1": [625, 660], "kinetic_energy_percent": {"O": 66, "P": 27}}, {"branches": 14, "range_cm-1": [968, 1016], "kinetic_energy_percent": {"O": 61, "P": 38}}, {"branches": 6, "range_cm-1": [1046, 1083], "kinetic_energy_percent": {"O": 96}}, {"branches": 4, "range_cm-1": [1167, 1222], "kinetic_energy_percent": {"O": 66, "P": 33}}], "zero_point_energy_meV_per_atom": 89.6, "vibrational_free_energy_meV_per_atom": {"50 K": 89, "100 K": 88, "200 K": 80, "298 K": 65, "600 K": -11, "1000 K": -164}, "vibrational_entropy_J_per_K_mol_atoms": {"50 K": 1.5, "100 K": 4.6, "200 K": 11.3, "298 K": 17.1, "600 K": 30.6, "1000 K": 42.2}, "isochoric_heat_capacity_J_per_K_mol_atoms": {"50 K": 2.7, "100 K": 6.8, "200 K": 12.8, "298 K": 16.4, "600 K": 21.6, "1000 K": 23.6}, "isochoric_specific_heat_at_298_K_J_per_g_K": 0.634, "mean_on_site_force_constant_N_per_m": {"Rb": 48, "Ti": 375, "P": 972, "O": 345}, "rms_displacement_along_one_axis_at_298_K_Å": {"Rb": 0.154, "Ti": 0.065, "P": 0.066, "O": 0.102}, "rms_displacement_along_one_axis_at_0_K_Å": {"Rb": 0.055, "Ti": 0.038, "P": 0.039, "O": 0.061}, "rms_displacement_by_axis_at_298_K_Å": {"Rb": {"c": 0.077, "perpendicular to c": 0.18}, "Ti": {"c": 0.06, "perpendicular to c": 0.067}, "P": {"c": 0.063, "perpendicular to c": 0.067}, "O": {"c": 0.096, "perpendicular to c": 0.106}}}, "structure": {"cell": {"a": 8.335, "c": 23.659}, "sites": [["Rb", "6b", 0, 0, 0], ["Ti", "12c", 0, 0, 0.1511], ["P", "18e", 0.2794, 0, 0.25], ["O", "36f", 0.0314, 0.2011, 0.898], ["O", "36f", 0.0657, 0.2121, 0.1995]], "relaxed_in": "r²SCAN", "starting_structure": "a measured one from the Crystallography Open Database"}, "ground_state": {"method": "r²SCAN", "program": "dft", "energy_above_hull_meV_per_atom": 0, "magnetic_order": "none"}, "notes_on_the_results": {"notes": ["The optical frequencies at Γ are without the shift of the longitudinal modes, which takes none above the highest.", "The zone's boundary is listed only where a wave doubles the cell. The softest mode there has 68% of its kinetic energy on Rb and 25% on O, and moves the atoms mostly perpendicular to c. Rb moves furthest."]}, "run_times": {"this_property": ["r²SCAN single point (36 atoms, 4×4×4 k-mesh): 47 s on 4 vCPUs (AMD EPYC).", "r²SCAN single point, 85 runs: from 24 s (36 atoms, 4×4×4 k-mesh) to 95 s (72 atoms, 32 k-points) on 16 vCPUs, summing to 71 min.", "r²SCAN DFPT permittivity and Born charges with their ground state (36 atoms, 25 k-points, further k-points of its own for the field's response): 23 s on 16 vCPUs (AMD EPYC).", "phonopy, phonon spectrum and thermal properties from given force constants (36 atoms): 10 s on 4 vCPUs (AMD EPYC).", "phonopy, phonon density of states from given force constants (36 atoms): 5 s on 4 vCPUs (AMD EPYC).", "phonopy, phonon dispersion from given force constants (36 atoms): 2 s on 4 vCPUs (AMD EPYC).", "Together these used 19 vCPU-hours."]}}